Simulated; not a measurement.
{"series": "Wet etching by water, with 1 further water molecule: M(OH)₃–OM(OH)₃", "what_changes": "the element M", "about": "These values are gathered from the members' own records, and the series may have further members that aren't given here. A pair of members is compared in the methods that have both. The methods disagree on it if two put it in opposite orders, each by more than any stated margin, and it's otherwise too close to tell if one is within that margin. Signs are counted likewise. A percentage is null where the mean size is within the margin. Agreement between methods doesn't show that they're right.", "quantities": [{"quantity": "the free-energy barrier at 25 °C, in kJ/mol, as the largest rise from the separate reactants, their complex or an intermediate", "methods_and_checks": ["Each cluster is a free molecule, whose name gives the bond that breaks after a dash, or as atoms 1 and 2 of its SMILES, and one step's rate isn't a film's etch rate. The functionals' values are def2-TZVPD single points by PySCF 2.15.1, in SMD water unless another continuum is named, on B3LYP-D4's structures, which a learned potential proposed, and with B3LYP-D4's vibrations. Any CCSD(T) is Psi4 1.11's DLPNO, with MP2's correction to the basis limit and ωB97M-V's solvation. The separate reactants are the cluster alone, and the etchant with its waters, each at 1 mol/L but for water, which is pure. Every method's barrier is along the path whose top is the lowest found by ωB97M-V, though it may start from a minimum beside that path, and every method's highest free energy is on that same path, which needn't be the lowest by the other methods. These calculations missed their check against measurements. ωB97M-V's barriers are 13 kJ/mol (17%) off on average for molecules in water, and order 49 of 53 clearly different pairs rightly, but its differences are about as far off as the measured ones are large. Against films' etch rates it's 27 kJ/mol (30%) off for Si, Ge and their compounds, and 44 (54%) too low for metals' oxides. It orders only 24 of 35 clear pairs of films rightly, and wrongly makes nitride faster than silica in dilute HF, and Ge slower than Si in H₂O₂.", {"for": ["Sn(OH)₃–OSn(OH)₃", "Ti(OH)₃–OTi(OH)₃", "Zr(OH)₃–OZr(OH)₃", "Hf(OH)₃–OHf(OH)₃"], "about": "A metal starts with at most four neighbours here, fewer than it has in many solids, and so may react far more easily than its film. Its levels include its uptake of water, which is taken to be fast, so they aren't like for like with a nonmetal's. It can take up only the case's own few waters, which it shares with any second metal, so it may still have too few."}], "members": [{"member": "Si(OH)₃–OSi(OH)₃", "note": "Associative.", "ωB97M-V": 108.0, "PBE0-D3(BJ)": 106.3, "r²SCAN-D4": 98.4, "LC-ωPBE-D3(BJ)": 108.6, "CCSD(T)": 117.2, "ωB97M-V in C-PCM": 110.7}, {"member": "Ge(OH)₃–OGe(OH)₃", "note": "Associative.", "ωB97M-V": 71.4, "PBE0-D3(BJ)": 68.4, "r²SCAN-D4": 54.6, "LC-ωPBE-D3(BJ)": 73.5, "ωB97M-V in C-PCM": 69.8}, {"member": "Sn(OH)₃–OSn(OH)₃", "note": "Hydrolysis.", "ωB97M-V": 31.9, "PBE0-D3(BJ)": 27.4, "r²SCAN-D4": 33.4, "LC-ωPBE-D3(BJ)": 32.2, "ωB97M-V in C-PCM": 43.4}, {"member": "Ti(OH)₃–OTi(OH)₃", "note": "Hydrolysis.", "ωB97M-V": 43.7, "PBE0-D3(BJ)": 49.1, "r²SCAN-D4": 38.8, "LC-ωPBE-D3(BJ)": 48.4, "ωB97M-V in C-PCM": 38.9}, {"member": "Zr(OH)₃–OZr(OH)₃", "note": "Hydrolysis.", "ωB97M-V": 50.1, "PBE0-D3(BJ)": 45.9, "r²SCAN-D4": 49.2, "LC-ωPBE-D3(BJ)": 48.6, "ωB97M-V in C-PCM": 54.6}, {"member": "Hf(OH)₃–OHf(OH)₃", "note": "Hydrolysis.", "ωB97M-V": 46.1, "PBE0-D3(BJ)": 37.4, "r²SCAN-D4": 41.9, "LC-ωPBE-D3(BJ)": 46.0, "ωB97M-V in C-PCM": 67.1}], "agreement": {"margin": 4.0, "all methods": {"on_each_member's_sign": {"agree": 6, "disagree": 0}, "on_each_pair's_order": {"agree": 10, "disagree": 3, "too_close_to_tell": 2}}, "PBE0-D3(BJ) against ωB97M-V": {"on_each_member's_sign": {"agree": 6, "disagree": 0}, "on_each_pair's_order": {"agree": 12, "disagree": 0, "too_close_to_tell": 3}, "mean_difference": -2.78, "mean_absolute_difference_as_percent_of_the_mean_size": 7.8, "mean_absolute_difference_in_changes_between_members_as_percent_of_their_mean_size": 17.1}, "r²SCAN-D4 against ωB97M-V": {"on_each_member's_sign": {"agree": 6, "disagree": 0}, "on_each_pair's_order": {"agree": 13, "disagree": 0, "too_close_to_tell": 2}, "mean_difference": -5.82, "mean_absolute_difference_as_percent_of_the_mean_size": 10.8, "mean_absolute_difference_in_changes_between_members_as_percent_of_their_mean_size": 25.3}, "LC-ωPBE-D3(BJ) against ωB97M-V": {"on_each_member's_sign": {"agree": 6, "disagree": 0}, "on_each_pair's_order": {"agree": 12, "disagree": 0, "too_close_to_tell": 3}, "mean_difference": 1.02, "mean_absolute_difference_as_percent_of_the_mean_size": 2.6, "mean_absolute_difference_in_changes_between_members_as_percent_of_their_mean_size": 8.1}, "ωB97M-V in C-PCM against ωB97M-V": {"on_each_member's_sign": {"agree": 6, "disagree": 0}, "on_each_pair's_order": {"agree": 11, "disagree": 1, "too_close_to_tell": 3}, "mean_difference": 5.55, "mean_absolute_difference_as_percent_of_the_mean_size": 13.1, "mean_absolute_difference_in_changes_between_members_as_percent_of_their_mean_size": 36.4}}}, {"quantity": "the path's highest free energy above the separate reactants at 25 °C, in kJ/mol", "methods_and_checks": ["Each cluster is a free molecule, whose name gives the bond that breaks after a dash, or as atoms 1 and 2 of its SMILES, and one step's rate isn't a film's etch rate. The functionals' values are def2-TZVPD single points by PySCF 2.15.1, in SMD water unless another continuum is named, on B3LYP-D4's structures, which a learned potential proposed, and with B3LYP-D4's vibrations. Any CCSD(T) is Psi4 1.11's DLPNO, with MP2's correction to the basis limit and ωB97M-V's solvation. The separate reactants are the cluster alone, and the etchant with its waters, each at 1 mol/L but for water, which is pure. Every method's barrier is along the path whose top is the lowest found by ωB97M-V, though it may start from a minimum beside that path, and every method's highest free energy is on that same path, which needn't be the lowest by the other methods. These calculations missed their check against measurements. ωB97M-V's barriers are 13 kJ/mol (17%) off on average for molecules in water, and order 49 of 53 clearly different pairs rightly, but its differences are about as far off as the measured ones are large. Against films' etch rates it's 27 kJ/mol (30%) off for Si, Ge and their compounds, and 44 (54%) too low for metals' oxides. It orders only 24 of 35 clear pairs of films rightly, and wrongly makes nitride faster than silica in dilute HF, and Ge slower than Si in H₂O₂.", {"for": ["Sn(OH)₃–OSn(OH)₃", "Ti(OH)₃–OTi(OH)₃", "Zr(OH)₃–OZr(OH)₃", "Hf(OH)₃–OHf(OH)₃"], "about": "A metal starts with at most four neighbours here, fewer than it has in many solids, and so may react far more easily than its film. Its levels include its uptake of water, which is taken to be fast, so they aren't like for like with a nonmetal's. It can take up only the case's own few waters, which it shares with any second metal, so it may still have too few."}], "members": [{"member": "Si(OH)₃–OSi(OH)₃", "ωB97M-V": 108.0, "PBE0-D3(BJ)": 104.3, "r²SCAN-D4": 95.8, "LC-ωPBE-D3(BJ)": 108.6, "CCSD(T)": 117.2, "ωB97M-V in C-PCM": 110.7}, {"member": "Ge(OH)₃–OGe(OH)₃", "ωB97M-V": 71.4, "PBE0-D3(BJ)": 68.4, "r²SCAN-D4": 54.6, "LC-ωPBE-D3(BJ)": 73.5, "ωB97M-V in C-PCM": 69.8}, {"member": "Sn(OH)₃–OSn(OH)₃", "ωB97M-V": -2.4, "PBE0-D3(BJ)": 0.5, "r²SCAN-D4": -11.8, "LC-ωPBE-D3(BJ)": 1.5, "ωB97M-V in C-PCM": -0.6}, {"member": "Ti(OH)₃–OTi(OH)₃", "ωB97M-V": 43.7, "PBE0-D3(BJ)": 49.1, "r²SCAN-D4": 38.8, "LC-ωPBE-D3(BJ)": 48.4, "ωB97M-V in C-PCM": 38.9}, {"member": "Zr(OH)₃–OZr(OH)₃", "ωB97M-V": 19.3, "PBE0-D3(BJ)": 25.0, "r²SCAN-D4": 15.8, "LC-ωPBE-D3(BJ)": 21.9, "ωB97M-V in C-PCM": 4.7}, {"member": "Hf(OH)₃–OHf(OH)₃", "ωB97M-V": 9.2, "PBE0-D3(BJ)": 14.2, "r²SCAN-D4": 5.2, "LC-ωPBE-D3(BJ)": 11.8, "ωB97M-V in C-PCM": -0.3}], "agreement": {"margin": 4.0, "all methods": {"on_each_member's_sign": {"agree": 4, "disagree": 0, "too_close_to_tell": 2}, "on_each_pair's_order": {"agree": 14, "disagree": 0, "too_close_to_tell": 1}}, "PBE0-D3(BJ) against ωB97M-V": {"on_each_member's_sign": {"agree": 5, "disagree": 0, "too_close_to_tell": 1}, "on_each_pair's_order": {"agree": 15, "disagree": 0}, "mean_difference": 2.05, "mean_absolute_difference_as_percent_of_the_mean_size": 10.1, "mean_absolute_difference_in_changes_between_members_as_percent_of_their_mean_size": 9.7}, "r²SCAN-D4 against ωB97M-V": {"on_each_member's_sign": {"agree": 5, "disagree": 0, "too_close_to_tell": 1}, "on_each_pair's_order": {"agree": 15, "disagree": 0}, "mean_difference": -8.47, "mean_absolute_difference_as_percent_of_the_mean_size": 20.0, "mean_absolute_difference_in_changes_between_members_as_percent_of_their_mean_size": 12.5}, "LC-ωPBE-D3(BJ) against ωB97M-V": {"on_each_member's_sign": {"agree": 5, "disagree": 0, "too_close_to_tell": 1}, "on_each_pair's_order": {"agree": 15, "disagree": 0}, "mean_difference": 2.75, "mean_absolute_difference_as_percent_of_the_mean_size": 6.5, "mean_absolute_difference_in_changes_between_members_as_percent_of_their_mean_size": 3.4}, "ωB97M-V in C-PCM against ωB97M-V": {"on_each_member's_sign": {"agree": 4, "disagree": 0, "too_close_to_tell": 2}, "on_each_pair's_order": {"agree": 14, "disagree": 0, "too_close_to_tell": 1}, "mean_difference": -4.33, "mean_absolute_difference_as_percent_of_the_mean_size": 13.8, "mean_absolute_difference_in_changes_between_members_as_percent_of_their_mean_size": 16.2}}}, {"quantity": "the free energy of the whole reaction with the neutral reagent, between separate molecules with no explicit water at 25 °C, in kJ/mol", "methods_and_checks": ["Each cluster is a free molecule, whose name gives the bond that breaks after a dash, or as atoms 1 and 2 of its SMILES, and one step's rate isn't a film's etch rate. The functionals' values are def2-TZVPD single points by PySCF 2.15.1, in SMD water unless another continuum is named, on B3LYP-D4's structures, which a learned potential proposed, and with B3LYP-D4's vibrations. Any CCSD(T) is Psi4 1.11's DLPNO, with MP2's correction to the basis limit and ωB97M-V's solvation. The separate reactants are the cluster alone, and the etchant with its waters, each at 1 mol/L but for water, which is pure.", "Against eight measured equilibria, ωB97M-V's net reactions are 28 kJ/mol (109%) too favourable for the four in which HF replaces a borate's OH, and 6 (47%) off on average for the rest."], "members": [{"member": "Si(OH)₃–OSi(OH)₃", "ωB97M-V": 0.0, "PBE0-D3(BJ)": 0.2, "r²SCAN-D4": -0.7, "LC-ωPBE-D3(BJ)": 1.8, "CCSD(T)": 1.7, "ωB97M-V in C-PCM": 1.0}, {"member": "Ge(OH)₃–OGe(OH)₃", "ωB97M-V": -7.4, "PBE0-D3(BJ)": -7.2, "r²SCAN-D4": -7.9, "LC-ωPBE-D3(BJ)": -6.9, "CCSD(T)": -6.5, "ωB97M-V in C-PCM": -3.5}, {"member": "Sn(OH)₃–OSn(OH)₃", "ωB97M-V": -12.3, "PBE0-D3(BJ)": -11.3, "r²SCAN-D4": -11.2, "LC-ωPBE-D3(BJ)": -11.4, "CCSD(T)": -8.0, "ωB97M-V in C-PCM": -9.2}, {"member": "Ti(OH)₃–OTi(OH)₃", "ωB97M-V": 10.6, "PBE0-D3(BJ)": 14.3, "r²SCAN-D4": 14.1, "LC-ωPBE-D3(BJ)": 12.0, "CCSD(T)": 25.3, "ωB97M-V in C-PCM": 9.7}, {"member": "Zr(OH)₃–OZr(OH)₃", "ωB97M-V": 3.5, "PBE0-D3(BJ)": 7.0, "r²SCAN-D4": 6.9, "LC-ωPBE-D3(BJ)": 4.0, "CCSD(T)": 14.0, "ωB97M-V in C-PCM": -0.5}, {"member": "Hf(OH)₃–OHf(OH)₃", "ωB97M-V": 4.7, "PBE0-D3(BJ)": 6.4, "r²SCAN-D4": 6.4, "LC-ωPBE-D3(BJ)": 4.1, "CCSD(T)": 12.6, "ωB97M-V in C-PCM": 1.8}], "agreement": {"margin": 4.0, "all methods": {"on_each_member's_sign": {"agree": 2, "disagree": 0, "too_close_to_tell": 4}, "on_each_pair's_order": {"agree": 10, "disagree": 0, "too_close_to_tell": 5}}, "PBE0-D3(BJ) against ωB97M-V": {"on_each_member's_sign": {"agree": 4, "disagree": 0, "too_close_to_tell": 2}, "on_each_pair's_order": {"agree": 13, "disagree": 0, "too_close_to_tell": 2}, "mean_difference": 1.72, "mean_absolute_difference_as_percent_of_the_mean_size": 26.8, "mean_absolute_difference_in_changes_between_members_as_percent_of_their_mean_size": 18.2}, "r²SCAN-D4 against ωB97M-V": {"on_each_member's_sign": {"agree": 4, "disagree": 0, "too_close_to_tell": 2}, "on_each_pair's_order": {"agree": 12, "disagree": 0, "too_close_to_tell": 3}, "mean_difference": 1.42, "mean_absolute_difference_as_percent_of_the_mean_size": 28.3, "mean_absolute_difference_in_changes_between_members_as_percent_of_their_mean_size": 21.6}, "LC-ωPBE-D3(BJ) against ωB97M-V": {"on_each_member's_sign": {"agree": 4, "disagree": 0, "too_close_to_tell": 2}, "on_each_pair's_order": {"agree": 12, "disagree": 0, "too_close_to_tell": 3}, "mean_difference": 0.75, "mean_absolute_difference_as_percent_of_the_mean_size": 14.8, "mean_absolute_difference_in_changes_between_members_as_percent_of_their_mean_size": 9.8}, "CCSD(T) against ωB97M-V": {"on_each_member's_sign": {"agree": 4, "disagree": 0, "too_close_to_tell": 2}, "on_each_pair's_order": {"agree": 12, "disagree": 0, "too_close_to_tell": 3}, "mean_difference": 6.67, "mean_absolute_difference_as_percent_of_the_mean_size": 103.9, "mean_absolute_difference_in_changes_between_members_as_percent_of_their_mean_size": 64.2}, "ωB97M-V in C-PCM against ωB97M-V": {"on_each_member's_sign": {"agree": 2, "disagree": 0, "too_close_to_tell": 4}, "on_each_pair's_order": {"agree": 11, "disagree": 0, "too_close_to_tell": 4}, "mean_difference": 0.0333, "mean_absolute_difference_as_percent_of_the_mean_size": 41.0, "mean_absolute_difference_in_changes_between_members_as_percent_of_their_mean_size": 38.5}}}]}